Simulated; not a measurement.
{"formula": "Ba3Pd7Sn2", "space_group": "R-3m", "property": "Mössbauer parameters", "of": {"nucleus": "119Sn"}, "method": {"name": "r²SCAN", "program": "dft", "known_error": "In our tests its isomer shifts missed 27 measured ones by 0.12 mm/s on average, and its splittings were typically a quarter off, and too large for tin(II)."}, "notes": ["The parameters are for atoms at rest. Velocities are for the γ ray of 23.87 keV. The splitting has the sign of eQVzz, for the excited level's tabulated quadrupole moment Q of −132 mb (Stone, IAEA, INDC(NDS)-0833, 2021).", "The isomer shift is against CaSnO₃ or SnO₂, from the density at the nucleus by a straight line that is fitted to the measured shifts of 27 sites. How well it ranks similar crystals hasn't been tested.", "Spin–orbit coupling is left out, which can move the gradients at and beside Sn. In our tests it moved some heavy elements' by next to nothing, and Bi's in Bi₂Se₃ by over half."], "structure": {"cell": {"a": 5.924, "c": 26.246}, "sites": [["Ba", "3a", 0, 0, 0], ["Ba", "6c", 0, 0, 0.1404], ["Pd", "3b", 0, 0, 0.5], ["Pd", "18h", 0.1632, 0.8368, 0.4129], ["Sn", "6c", 0, 0, 0.3309]], "relaxed_in": "r²SCAN", "starting_structure": "a calculated one from the Alexandria database"}, "values": {"sites": {"Sn": {"isomer_shift_mm_per_s": 1.81, "quadrupole_splitting_mm_per_s": 1.0, "Vzz_1e21_V_per_m2": -12.1, "asymmetry": 0, "Vzz_axis": "along c"}}}, "ground_state": {"method": "r²SCAN", "program": "dft", "energy_above_hull_meV_per_atom": 72, "magnetic_order": "none"}, "notes_on_the_results": {"notes": ["By Löwdin's projections, Sn's valence shell holds 1.34 s and 2.69 p electrons, of which the p orbital along the axis of Vzz holds 1.00 electrons, and the two across it 0.85 each on average. These counts move charge from anions to cations, so they compare only between sites with like neighbours, and to about 0.03 electron. In our tests an imbalance of under 0.2 electron followed the gradient poorly. In a few test crystals an s electron was worth about +3.6 mm/s of shift, and a p electron −0.4."]}, "run_times": {"this_property": ["r²SCAN single point with electric field gradients (12 atoms, 864 k-points): 16 s on 16 vCPUs (AMD EPYC).", "r²SCAN single point with electric field gradients (12 atoms, 392 k-points): 25 s on 4 vCPUs (AMD EPYC).", "r²SCAN single point (12 atoms, 392 k-points): 39 s on 4 vCPUs (AMD EPYC).", "Together these used 8.5 vCPU-minutes."]}}